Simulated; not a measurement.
{"formula": "HgIn2UI6", "space_group": "P1", "property": "band gap", "method": {"name": "HSE06, without phonons or spin–orbit coupling", "program": "dft", "known_error": "We have no test on such magnets, and in our tests on four magnetic dioxides of actinides HSE06 missed the measured gap by 0.3 eV on average."}, "notes": ["Whether the gap is direct is judged in the zone of the magnetic cell, which is twice as large as the crystal's primitive cell and folds its bands.", "Spin–orbit coupling, which is left out, splits the 5f bands of uranium, and may change this gap markedly.", "The remaining notes are on the crystal's structure and ground state.", "The ground state's moments on uranium are the spins alone, without the orbital moments that spin–orbit coupling brings. The real moments on uranium, and their order, may be quite different, or they may vanish.", "An order of f orbitals can distort a crystal far more here than it really does.", "r²SCAN+U can choose the wrong magnetic order, or give one to a crystal that really has none."], "caution": "The crystal's structure or ground state is in some doubt; see the notes after the results.", "values": {"band_gap_eV": 1.65, "gap_type": "indirect, but nearly direct", "least_direct_gap_eV": 1.67, "band_gap_with_spin_orbit_eV": null, "sizes_of_the_largest_moments_within_atomic_spheres_μB": {"U": 2.03}}, "structure": {"cell": {"a": 8.178, "b": 8.318, "c": 8.48, "alpha": 83.72, "beta": 62.64, "gamma": 63.08}, "sites": [["Hg", "1a", 0, 0, 0], ["In", "1a", 0.1695, 0.9992, 0.2882], ["In", "1a", 0.3566, 0.5805, 0.9539], ["U", "1a", 0.0786, 0.5061, 0.6156], ["I", "1a", 0.2899, 0.2637, 0.8253], ["I", "1a", 0.3339, 0.7084, 0.5506], ["I", "1a", 0.4168, 0.258, 0.2712], ["I", "1a", 0.727, 0.7407, 0.9559], ["I", "1a", 0.8461, 0.2836, 0.664], ["I", "1a", 0.8779, 0.7629, 0.4099]], "relaxed_in": "r²SCAN+U (U = 1 eV on uranium)", "starting_structure": "a calculated one from the Alexandria database"}, "ground_state": {"method": "r²SCAN+U", "program": "dft", "energy_above_hull_meV_per_atom": 79, "band_gap_eV": 0.85, "band_gap_with_spin_orbit_eV": 0.86, "magnetic_order": "antiferromagnetic", "kind_of_order_is_decided_in_this_method": false}, "notes_on_the_results": {"notes": ["HSE06 with spin–orbit coupling isn't set up here for magnets. The change that the coupling makes in r²SCAN+U would leave a gap of 1.66 eV, but what it does to this partly filled shell there needn't hold in HSE06.", "The remaining notes are on the crystal's structure and ground state.", "The crystal's relaxation began in space group R3 with 10 atoms in the primitive cell, and didn't keep that symmetry.", "The magnetic order is undecided, since the lowest states are too close to rank with confidence.", "The ground state's band edges weren't searched for again with spin–orbit coupling, so its gap with that may be too wide."]}, "run_times": {"this_property": ["HSE06 single point with band energies, with its SCF unconverged (20 atoms, 8 k-points, bands at 6 k-points, spin-polarised): 3.7 min on 32 vCPUs (Intel Xeon).", "HSE06 single point with band energies, 2 runs (20 atoms, 8 k-points, bands at 6 k-points, spin-polarised): 77 to 92 min each on 32 vCPUs (Intel Xeon).", "PBEsol+U single point, 2 runs (20 atoms, 4 k-points, spin-polarised): 50 s to 13 min each on 4 vCPUs (Intel Xeon).", "PBEsol+U search for the lowest filling of the orbitals (20 atoms, 4 k-points, spin-polarised, light settings): 14 min on 4 vCPUs (Intel Xeon).", "Together these used 94 vCPU-hours."]}}